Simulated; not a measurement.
{"formula": "Ba5Ag2In", "space_group": "I4/mcm", "property": "relaxed structure and formation energy", "method": {"name": "r²SCAN", "program": "dft", "known_error": "On alloys and other crystals with few anions or none in our tests, it missed measured formation enthalpies by 0.05 eV per atom and volumes by 1.5% on average. Its competing phases and elements may have used any of our builds. Put on one zero, their energies agreed within 0.13 meV per atom in nine of ten, but about one magnetic run in fifty ended in another state."}, "notes": ["A learned potential took the relaxation's first steps, and DFT finished it. No distortion of lower symmetry was looked for, except any that an order of spins or orbitals brings, so the crystal may be unstable against one.", "The hull is built from a list of measured and predicted phases of these elements, in the same method. Most of those were relaxed by a learned potential and then loosely by DFT, which in a few left the potential's cell as it was.", "In our tests the cohesive energies of 22 transition metals missed by 0.4 eV per atom on average, and a compound carries its elements' errors in proportion.", "The states at the Fermi level are averaged over about 0.1 eV.", "A label such as Ba1 counts that element's sites, in the structure's order.", "The formation energy is relative to bcc Ba, fcc Ag and tetragonal In.", "Our list of phases has no other structure of this formula, so none was compared."], "caution": "Some of these results are doubtful; see the notes after them.", "structure": {"cell": {"a": 9.094, "c": 16.298}, "sites": [["Ba", "4c", 0, 0, 0], ["Ba", "16l", 0.1721, 0.6721, 0.1433], ["Ag", "8h", 0.387, 0.887, 0], ["In", "4a", 0, 0, 0.25]], "relaxed_in": "r²SCAN", "before_relaxation": {"source": "a calculated one from the Alexandria database", "space_group": "I4/mcm", "cell": {"a": 9.137, "c": 16.441}, "sites": [["Ba", "4c", 0, 0, 0], ["Ba", "16l", 0.172, 0.672, 0.1423], ["Ag", "8h", 0.384, 0.884, 0], ["In", "4a", 0, 0, 0.25]]}}, "values": {"formation_energy_eV_per_atom": -0.299, "energy_above_hull_meV_per_atom": 10, "cohesive_energy_eV_per_atom": 2.59, "band_gap_eV": 0.0, "states_at_fermi_level_per_eV_per_atom": 0.8, "unenhanced_sommerfeld_coefficient_mJ_per_K2_per_mol_of_atoms": 1.89, "density_g_per_cm3": 5.01, "volume_Å3_per_atom": 42.12, "magnetic_order": "ferromagnetic", "kind_of_order_is_decided_in_this_method": false, "net_moment_μB_per_formula_unit": 0.43, "dimensions_of_bonding": 3, "is_polar": false, "nearest_neighbours_Å": {"Ag–Ag": 2.91, "Ba–Ag": 3.53, "Ba–In": 3.79}, "neighbours": {"Ba1": "4 Ag at 3.67 Å, 2 In at 4.07 Å and 8 Ba at 4.10 Å", "Ba2": "3 Ag (2 at 3.53 and 1 at 3.62 Å), 2 In at 3.79 Å and 4 Ba (1 at 4.01, 2 at 4.10 and 1 at 4.43 Å)", "Ag": "1 Ag at 2.91 Å and 8 Ba (4 at 3.53, 2 at 3.62 and 2 at 3.67 Å)", "In": "10 Ba (8 at 3.79 and 2 at 4.07 Å)"}, "lowest_mixture_of_other_formulas": [{"formula": "BaAg", "space_group": "Pnma", "share_of_atoms": 0.5, "formation_energy_eV_per_atom": -0.267, "structure_is_from": "the Materials Project"}, {"formula": "Ba28In11", "space_group": "Imm2", "share_of_atoms": 0.443, "formation_energy_eV_per_atom": -0.395, "structure_is_by_analogy": true}, {"formula": "Ba", "share_of_atoms": 0.057}], "energy_above_that_mixture_meV_per_atom": 10}, "notes_on_the_results": {"notes": ["The relaxed crystal is itself among the listed phases, one from Alexandria.", "The magnetic order is undecided, since no order with opposed spins was tried. DFT often gives a metal weak moments that the real one lacks, so this one's may not be real."]}, "run_times": {"relaxation_and_ground_state": ["The learned potential PET-MAD, first guess at the structure, which DFT may not use (16 atoms): 15 s on 4 vCPUs (AMD EPYC).", "r²SCAN single point, 2 runs (16 atoms): 16 s (75 k-points, light settings) and 31 s (16 k-points, spin-polarised) on 4 vCPUs.", "r²SCAN single point, 2 runs (16 atoms, 75 k-points, spin-polarised, light settings): 12 to 18 s each on 16 vCPUs.", "r²SCAN relaxation, 4 runs (16 atoms): from 14 s (75 k-points, 6 steps) to 50 s (75 k-points, spin-polarised, 7 steps) on 16 vCPUs (AMD EPYC), summing to 2.0 min.", "r²SCAN single point with band energies (16 atoms, 147 k-points, bands at 50 k-points, spin-polarised): 61 s on 16 vCPUs (AMD EPYC).", "Together these used 60 vCPU-minutes."]}}